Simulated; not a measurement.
{"formula": "RbMnCl3", "space_group": "P6_3/mmc", "property": "orbital make-up of the electronic states", "method": {"name": "r²SCAN+U+rVV10 (U = 1.7 eV on Mn), with Löwdin's projections of the states", "program": "our DFT code", "known_error": "In our tests on eleven compounds of Cr to Ni, VASP's U, which acts on other orbitals than our DFT code's, gave the d states 1 to 9 points more of the valence edge, in one made the lowest empty state another band's, and moved the d states' centre up by up to 0.4 eV and the anion's p down by up to 0.6 in the five where those were compared, while another choice of orbitals often changes a share by 10 to 60% of itself."}, "notes": ["Our DFT code projects the states on free atoms' orbitals, made orthogonal by Löwdin's method, and our own script averages over energy, so counts and shares are approximate.", "A shell's centre is the mean energy of the middle 80% of its filled states, over all its element's atoms, and its marks are the means around their 10% and 90% points. Its count includes its share of the bonds, so a formally empty shell has one too.", "Energies are from the valence-band top, and states are counted down to −12 eV, or −17 for Rb 4p and Cl 3p. A shell may have gaps between its marks, so its centre is a mean and needn't be a level. Weight in a distant band can pull a mark far out, and the centre too.", "The U lowers the filled states of the shell that it acts on and raises the empty ones, so these figures depend on its size.", "The shares of the highest filled and the lowest empty state are means over any states that are degenerate with them. Those within 0.3 eV can differ, since a flatter band nearby can outweigh that state.", "The rest of the states lies in shells that aren't named, such as most elements' outer s, or in no orbital, as between the atoms. Most metals' empty p shells aren't projected on, so their neighbours' counts and shares take in part of that weight.", "These states are calculated without spin–orbit coupling, which would split Rb 4p.", "The remaining notes are on the crystal's structure and ground state.", "In our tests on five chlorides and bromides, the gap in r²SCAN with a U was up to 1.5 eV too narrow.", "r²SCAN+U+rVV10 can choose the wrong magnetic order, or give one to a crystal that really has none."], "values": {"filled_shells": {"Rb 4p": {"electrons_per_atom": 6.0, "centre_eV": -9.26, "lower_mark_eV": -9.3, "upper_mark_eV": -9.2}, "Mn 3d": {"electrons_per_atom": 5.2, "centre_eV": -2.58, "lower_mark_eV": -4.0, "upper_mark_eV": -0.5}, "Cl 3p": {"electrons_per_atom": 5.7, "centre_eV": -2.06, "lower_mark_eV": -3.9, "upper_mark_eV": -0.8}}, "shares_within_0.3_eV_of_the_valence_band_top_percent": {"Cl 3p": 61, "Mn 3d": 36, "the rest": 2}, "shares_within_0.3_eV_of_the_conduction_band_bottom_percent": {"Mn 3d": 87, "Cl 3p": 3, "the rest": 10}, "shares_of_the_highest_filled_state_percent": {"Cl 3p": 65, "Mn 3d": 33, "the rest": 2}, "shares_of_the_lowest_empty_state_percent": {"Mn 3d": 85, "Cl 3p": 2, "the rest": 13}}, "structure": {"cell": {"a": 7.115, "c": 17.742}, "sites": [["Rb", "2b", 0, 0, 0.25], ["Rb", "4f", "1/3", "2/3", 0.086], ["Mn", "2a", 0, 0, 0], ["Mn", "4f", "1/3", "2/3", 0.6614], ["Cl", "6h", 0.5042, 0.0084, 0.25], ["Cl", "12k", 0.1659, 0.3318, 0.5821]], "relaxed_in": "r²SCAN+U+rVV10 (U = 1.7 eV on Mn)", "starting_structure": "a calculated one from the Materials Project"}, "ground_state": {"method": "r²SCAN+U+rVV10", "program": "our DFT code", "energy_above_hull_meV_per_atom": 0, "magnetic_order": "antiferromagnetic"}, "notes_on_the_results": {"notes": ["The highest energy at which Rb 4p holds most of the states is −9.14 eV, and the next band begins 4.15 eV above that."]}, "run_times": {"this_property": ["Our DFT code, r²SCAN+U+rVV10 single point with density of states (30 atoms, 48 k-points, 324-point k-mesh for the density of states, spin-polarised): 2.4 min on 16 vCPUs (AMD EPYC)."]}}